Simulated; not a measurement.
{"formula": "MgGa2Se4", "space_group": "I-4", "property": "Pockels effect", "method": {"name": "r²SCAN perturbation theory for χ⁽²⁾, the Raman tensors and the Born charges, and r²SCAN+rVV10 finite displacements for the vibrations at Γ, in a clamped cell at 0 K and at low optical frequency", "program": "The DFT code, with our own scripts for combining those by Veithen, Gonze and Ghosez's formula", "known_error": "In our tests on ten bulk crystals with gaps over 1.5 eV in r²SCAN, a main entry was typically 16% from the measured one and 0.6 to 1.3 times it, but three or four times off against films of AlN and GaN, and other entries were rougher."}, "notes": ["r is in Voigt's notation, with x, y and z along a, b and c. Symmetry gives the entries that aren't listed, and all change sign in the inverted crystal.", "Each largest value is over all polarisations of the light and directions of the field. The field's sense, which isn't given, is the one that makes r positive, and its parts' signs follow that.", "A field E changes the refractive index n by −n³rE/2.", "The remaining notes are on the crystal's structure and ground state.", "The gap in r²SCAN+rVV10 is typically 20 to 30% too narrow, by our tests."], "caution": "The crystal's structure or ground state is in some doubt; see the notes after the results.", "structure": {"cell": {"a": 5.719, "c": 10.741}, "sites": [["Mg", "2a", 0, 0, 0], ["Ga", "2b", 0, 0, 0.5], ["Ga", "2c", 0, 0.5, 0.25], ["Se", "8g", 0.2308, 0.2445, 0.6357]], "relaxed_in": "r²SCAN+rVV10", "starting_structure": "a calculated one, made by putting other elements into a structure from the Materials Project or the Crystallography Open Database and relaxing it with the learned potential PET-OMat"}, "values": {"largest_r_pm_per_V": 3.45, "largest_n3r_pm_per_V": 49.6, "largest_n3r_over_the_permittivity_along_the_field_pm_per_V": 5.77, "of_the_largest_r": {"light_polarised": "at θ = 53° from z and φ = −37° from x", "field": "at θ = 59° from z and φ = −43° from x", "electrons_part_pm_per_V": 3.29, "ions_part_pm_per_V": 0.16, "clamped_permittivity_along_the_field": 8.66, "vibrations_that_give_most": [{"frequency_cm-1": 81, "part_pm_per_V": 0.38, "kinetic_energy": "76% on Se and 16% on Ga"}, {"frequency_cm-1": 238, "part_pm_per_V": -0.28, "kinetic_energy": "51% on Ga and 48% on Se"}, {"frequency_cm-1": 222, "part_pm_per_V": -0.19, "kinetic_energy": "54% on Se and 46% on Ga"}]}, "r_pm_per_V": {"r41": -3.01, "r63": -2.73, "r13": 0.74, "r51": 0.5}, "electrons_parts_pm_per_V": {"r41": -2.75, "r63": -2.9, "r13": 0.62, "r51": 0.59}, "ions_parts_pm_per_V": {"r41": -0.26, "r63": 0.17, "r13": 0.11, "r51": -0.09}, "refractive_indices_for_light_polarised": {"across c": 2.409, "along c": 2.474}}, "ground_state": {"method": "r²SCAN+rVV10", "program": "dft", "energy_above_hull_meV_per_atom": 0, "magnetic_order": "none"}, "notes_on_the_results": {"notes": ["The electrons' response keeps r²SCAN's own gap, which is about 2.5 eV on its k-mesh, though a mesh can miss the band edges. The cell is clamped, as above its acoustic resonances, so the part that a piezoelectric strain adds is left out.", "The product n³r is largest for about the same light and field as r.", "The ratio of n³r to the clamped permittivity along the field is largest for about the same light and field as r.", "The remaining notes are on the crystal's structure and ground state.", "Learned potentials relaxed some other structures of this formula and put them higher, and DFT didn't calculate them, so one may still be lower."]}, "run_times": {"this_property": ["r²SCAN DFPT Raman tensors and χ⁽²⁾ with their ground state (7 atoms, 4×4×4 k-mesh, 9×9×9 k-mesh for the density and further k-points of its own for the field's response): 2.6 min on 16 vCPUs (AMD EPYC).", "r²SCAN+rVV10 finite-difference Γ-point phonons with their ground state (7 atoms, 5×5×5 k-mesh): 43 s on 16 vCPUs (AMD EPYC).", "r²SCAN DFPT permittivity and Born charges with their ground state (7 atoms, 5×5×5 k-mesh, further k-points of its own for the field's response): 78 s on 4 vCPUs (Intel Xeon Platinum 8488C).", "Together these used 58 vCPU-minutes."]}}